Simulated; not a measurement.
{"formula": "BaPd2SbP", "space_group": "I4/mmm", "property": "Bader charges", "method": {"name": "r²SCAN, with Bader's analysis of the density", "program": "our DFT code", "known_error": "In our tests on over 100 crystals, our DFT code's and VASP's mean charges of an element differed by 0.01 e in the median, and by about 0.3 e at most, in perchlorates, where our DFT code's match a calculation with all the electrons."}, "notes": ["Sites are numbered by element in the order of the structure's list, and are given only where an element's atoms differ by 0.05 e or more.", "A Bader charge is not an oxidation state: in a salt it's usually smaller, and in an alloy it also counts how the atoms share the space.", "Our own script averages the atoms' charges, and gives any maximum of the density on a bond between two like atoms of a non-metal or metalloid to those atoms.", "Electrons between the atoms, as in an electride, count as an atom's unless the density has a maximum there.", "The values leave out spin–orbit coupling."], "values": {"mean_charges_e": {"Ba": 1.31, "Pd": -0.35, "Sb": -0.21, "P": -0.4}, "charges_of_unlike_sites_e": {"Pd1": -0.43, "Pd2": -0.27}, "mean_basin_volumes_Å3": {"Ba": 24.8, "Pd": 20.5, "Sb": 26.2, "P": 19.1}}, "structure": {"cell": {"a": 4.58, "c": 21.191}, "sites": [["Ba", "4e", 0, 0, 0.1334], ["Pd", "4c", 0, 0.5, 0], ["Pd", "4e", 0, 0, 0.2933], ["Sb", "4e", 0, 0, 0.4289], ["P", "4d", 0, 0.5, 0.25]], "relaxed_in": "r²SCAN", "starting_structure": "a calculated one, made by putting other elements into a structure from the Materials Project or the Crystallography Open Database and relaxing it with the learned potential PET-OMat"}, "ground_state": {"method": "r²SCAN", "program": "our DFT code", "energy_above_hull_meV_per_atom": 31, "magnetic_order": "none"}, "run_times": {"this_property": ["Our DFT code, r²SCAN single point with Bader charges (10 atoms, 512 k-points): 35 s on 4 vCPUs (AMD EPYC)."]}}